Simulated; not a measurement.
{"formula": "C10H11Cl5N2Re", "space_group": "P2_1/m", "property": "orbital make-up of the electronic states", "method": {"name": "r²SCAN+rVV10, with Löwdin's projections of the states", "program": "our DFT code", "known_error": "In our tests on 61 crystals, our DFT code and VASP agreed within 0.05 eV on a centre and 1 point on a share nine times in ten, but another choice of orbitals often changes a share by 10 to 60% of itself, and typically moves a centre by 0.1 eV, or by 0.3 for an early metal's d and 0.7 for a metal's p."}, "notes": ["Our DFT code projects the states on free atoms' orbitals, made orthogonal by Löwdin's method, and our own script averages over energy, so counts and shares are approximate.", "A shell's centre is the mean energy of the middle 80% of its filled states, over all its element's atoms, and its marks are the means around their 10% and 90% points. Its count includes its share of the bonds, so a formally empty shell has one too.", "Energies are from the valence-band top, and states are counted down to −12 eV. A shell may have gaps between its marks, so its centre is a mean and needn't be a level. Weight in a distant band can pull a mark far out, and the centre too.", "The shares of the highest filled and the lowest empty state are means over any states that are degenerate with them. Those within 0.3 eV can differ, since a flatter band nearby can outweigh that state.", "The rest of the states lies in shells that aren't named, such as most elements' outer s, or in no orbital, as between the atoms. Most metals' empty p shells aren't projected on, so their neighbours' counts and shares take in part of that weight.", "These states are calculated without spin–orbit coupling, which would split Re 5d.", "The remaining notes are on the crystal's structure and ground state.", "Without a U, the gap in r²SCAN+rVV10 of a compound with moments on an open d shell can be several times too narrow.", "With spin–orbit coupling a gap in r²SCAN+rVV10 is usually too narrow, so it needn't be nearer the real one than the gap without.", "The magnetic orders were compared without spin–orbit coupling, which is strong on Re, and can change which is lowest.", "r²SCAN+rVV10 can choose the wrong magnetic order, or give one to a crystal that really has none."], "caution": "Some of these results are doubtful; see the notes after them.", "structure": {"cell": {"a": 7.158, "b": 6.889, "c": 15.051, "beta": 103.03}, "sites": [["N", "2e", 0.151, 0.25, 0.3456], ["N", "2e", 0.324, 0.25, 0.9025], ["H", "2e", 0.0608, 0.25, 0.2824], ["H", "2e", 0.1261, 0.25, 0.9839], ["H", "2e", 0.1337, 0.25, 0.5643], ["H", "2e", 0.3687, 0.25, 0.1289], ["H", "2e", 0.3845, 0.25, 0.2865], ["H", "2e", 0.4878, 0.25, 0.58], ["H", "2e", 0.5437, 0.25, 0.8331], ["H", "2e", 0.618, 0.25, 0.4388], ["H", "2e", 0.7172, 0.25, 0.1251], ["H", "2e", 0.8021, 0.25, 0.9723], ["H", "2e", 0.9212, 0.25, 0.406], ["Re", "2e", 0.105, 0.25, 0.7798], ["C", "2e", 0.0757, 0.25, 0.4193], ["C", "2e", 0.195, 0.25, 0.505], ["C", "2e", 0.2771, 0.25, 0.9844], ["C", "2e", 0.3401, 0.25, 0.3505], ["C", "2e", 0.3922, 0.25, 0.5129], ["C", "2e", 0.4143, 0.25, 0.0651], ["C", "2e", 0.4654, 0.25, 0.4348], ["C", "2e", 0.511, 0.25, 0.8998], ["C", "2e", 0.6069, 0.25, 0.0627], ["C", "2e", 0.6546, 0.25, 0.9784], ["Cl", "2e", 0.8599, 0.25, 0.6451], ["Cl", "4f", 0.0558, 0.5082, 0.156], ["Cl", "4f", 0.2798, 0.0097, 0.7217]], "relaxed_in": "r²SCAN+rVV10", "starting_structure": "a measured one from the Crystallography Open Database"}, "values": {"filled_shells": {"N 2p": {"electrons_per_atom": 3.2, "centre_eV": -6.2, "lower_mark_eV": -10.5, "upper_mark_eV": -2.5}, "H 1s": {"electrons_per_atom": 0.6, "centre_eV": -6.42, "lower_mark_eV": -10.0, "upper_mark_eV": -3.9}, "Re 5d": {"electrons_per_atom": 4.9, "centre_eV": -2.85, "lower_mark_eV": -5.1, "upper_mark_eV": -0.1}, "C 2p": {"electrons_per_atom": 2.7, "centre_eV": -5.32, "lower_mark_eV": -9.3, "upper_mark_eV": -2.0}, "Cl 3p": {"electrons_per_atom": 5.5, "centre_eV": -2.55, "lower_mark_eV": -4.5, "upper_mark_eV": -1.2}}, "shares_within_0.3_eV_of_the_valence_band_top_percent": {"Re 5d": 54, "Cl 3p": 41, "C 2p": 3, "the rest": 2}, "shares_within_0.3_eV_of_the_conduction_band_bottom_percent": {"Re 5d": 69, "Cl 3p": 17, "C 2p": 10, "N 2p": 1, "the rest": 3}, "shares_of_the_highest_filled_state_percent": {"Re 5d": 53, "Cl 3p": 44, "C 2p": 1, "the rest": 2}, "shares_of_the_lowest_empty_state_percent": {"Re 5d": 62, "C 2p": 18, "Cl 3p": 15, "N 2p": 2, "the rest": 3}}, "ground_state": {"method": "r²SCAN+rVV10", "program": "our DFT code", "energy_above_hull_meV_per_atom": 181, "magnetic_order": "antiferromagnetic"}, "notes_on_the_results": {"notes": ["What a shell has below the lowest energy that is counted, as in the 2s bands of N, O and F, is left out, so its count can be short. That limit may run through a band here, so the marks and centres of N 2p may depend on it.", "The remaining notes are on the crystal's structure and ground state.", "The ground state's band edges weren't searched for again with spin–orbit coupling, so its gap with that may be too wide."]}, "run_times": {"this_property": ["Our DFT code, r²SCAN+rVV10 single point with density of states (116 atoms, 3×3×3 k-mesh, 144-point k-mesh for the density of states, spin-polarised): 19 min on 16 vCPUs (AMD EPYC)."]}}